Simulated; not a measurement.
{"formula": "BaMoO4Cl", "space_group": "C2/m", "property": "band gap", "method": {"name": "HSE06, without phonons or spin–orbit coupling, but for the values that name the coupling", "program": "dft"}, "notes": ["HSE06's band edges were sought on its k-mesh, at points where the ground state's bands lie at or near their edges, and where its own levels pointed to a narrower gap. So a place that symmetry doesn't fix is usually taken from those bands, and is only rough.", "Coordinates of k are in the reciprocal axes of the conventional cell."], "caution": "The crystal's structure or ground state is in some doubt; see the notes after the results.", "structure": {"cell": {"a": 13.355, "b": 6.149, "c": 7.018, "beta": 113.51}, "sites": [["Ba", "4i", 0.1703, 0, 0.2467], ["Mo", "4i", 0.154, 0, 0.7347], ["O", "4i", -0.0434, 0, 0.1853], ["O", "4i", 0.2705, 0, 0.9675], ["O", "8j", 0.1589, 0.2267, 0.5821], ["Cl", "4i", 0.4716, 0, 0.8441]], "relaxed_in": "r²SCAN+rVV10", "starting_structure": "a calculated one from the Alexandria database"}, "values": {"band_gap_eV": 4.04, "gap_type": "indirect", "valence_top_at": "zone-boundary point k = (1, 0, 0)", "conduction_bottom_at": "near k = (0.08, 0.39, −0.51)", "least_direct_gap_eV": 4.16, "least_direct_gap_at": "zone-boundary point k = (1, 0, 0)", "band_gap_with_spin_orbit_eV": 4.04}, "ground_state": {"method": "r²SCAN+rVV10", "program": "dft", "energy_above_hull_meV_per_atom": 128, "band_gap_eV": 2.68, "magnetic_order": "none"}, "notes_on_the_results": {"notes": ["Spin–orbit coupling doesn't change the gap in r²SCAN on this structure, and so is taken not to change HSE06's.", "The remaining notes are on the crystal's structure and ground state.", "The crystal's relaxation moved far from the starting structure."], "on_the_method": {"known_error": "In our tests on 35 oxides of early transition metals to which it gave over 4 eV, HSE06's gap was always wider than the measured one, mostly an edge of absorption, by 1.0 eV on average."}}, "run_times": {"this_property": ["HSE06 single point with band energies (14 atoms, 48 k-points, bands at 7 k-points): 21 s on 16 vCPUs (Intel Xeon).", "r²SCAN single point (14 atoms, 36 k-points): 14 s on 4 vCPUs (Intel Xeon).", "r²SCAN single point (14 atoms, 180 k-points): 12 s on 16 vCPUs (Intel Xeon).", "r²SCAN single point with band energies (14 atoms, 36 k-points, bands at 90 k-points): 5 s on 16 vCPUs (Intel Xeon).", "r²SCAN single point with band energies (14 atoms, 36 k-points, bands at 49 k-points): 21 s on 4 vCPUs (Intel Xeon).", "r²SCAN+SOC single point with band energies (14 atoms, 36 k-points, with a search for the band edges over many further k-points): 18 s on 16 vCPUs (Intel Xeon).", "Together these used 17 vCPU-minutes.", "Of these, the runs added for a study of the band edges with spin–orbit coupling (methods run: r²SCAN, r²SCAN+SOC) used 12 vCPU-minutes.", "A calculation may also rest on runs that weren't added for it."]}}